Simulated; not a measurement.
{"formula": "SrAl4O7", "space_group": "C2/c", "property": "point defect", "of": {"defect": "Sr vacancy"}, "method": {"name": "HSE06 supercell at one k-point, with the atoms held where r²SCAN left them after a search in PBEsol, and corrected for its size", "program": "VASP 6.6.1, with our DFT code for the band gap and the permittivities, and pydefect 0.10.1 for the correction", "known_error": "This sort of defect wasn't checked systematically, but donors' levels deeper than 0.1 eV were 0.3 eV from measured ones on average, and anion vacancies' 0.5 eV."}, "notes": ["Charges from +2 to −2 were calculated, in a supercell of 96 atoms whose images lie 10.6 Å apart. There, at one mean-value k-point, away from Γ, VASP relaxed 34 defect structures with PBEsol, and then, with r²SCAN, the best at each charge that the defect held. A relaxation stops, often at its first step in the second functional, once it is predicted to gain under 4 meV more in the first or 8 meV in the second, and that gain is counted. One that runs out of steps may have up to 50 meV left. The size correction (after Kumagai and Oba) uses a static permittivity of 5.8 to 9.1 by axis.", "The remaining notes are on the crystal's structure and ground state.", "The gap in r²SCAN is typically 20 to 30% too narrow, by our tests."], "caution": "Some of these results are doubtful; see the notes after them.", "structure": {"cell": {"a": 13.059, "b": 9.03, "c": 5.549, "beta": 106.18}, "sites": [["Sr", "4e", 0, 0.1894, 0.25], ["Al", "8f", 0.1215, 0.4402, 0.7654], ["Al", "8f", 0.1685, 0.0867, 0.7942], ["O", "4e", 0, 0.475, 0.25], ["O", "8f", 0.119, 0.0377, 0.045], ["O", "8f", 0.1249, 0.259, 0.6704], ["O", "8f", 0.1903, 0.445, 0.0971]], "relaxed_in": "r²SCAN", "starting_structure": "a measured one from the Crystallography Open Database"}, "values": {"stable_charges": null, "transition_levels": null}, "ground_state": {"method": "r²SCAN", "program": "our DFT code", "energy_above_hull_meV_per_atom": 13, "magnetic_order": "none"}, "notes_on_the_results": {"notes": ["VASP then ran HSE06 on four of the defect's structures and on the perfect cell, with the atoms held. Those are the states that were stable in r²SCAN or might become so, and the hybrid hasn't tested any other charge. The valence-band top is the perfect cell's highest level, moved by r²SCAN's step from its k-point to the true top, and the gap of 5.5 eV is HSE06's by our DFT code.", "Its levels in HSE06 aren't settled, since not every run finished soundly.", "Counting from the valence-band top, the study from r²SCAN's energies, in the same gap, has (0/−1) not settled; (−1/−2) at 1.56 eV.", "These further numbers aren't settled. By HSE06's own states, at +1, −1 and −2, (+1/−1) lies 0.22 eV above the valence-band top, and (−1/−2) lies 1.37 eV above the valence-band top."]}, "run_times": {"this_property": ["Our DFT code, r²SCAN single point (24 atoms, 32 k-points): 7 s on 4 vCPUs (AMD EPYC 9R45).", "Our DFT code, HSE06 single point (24 atoms, 24 k-points): 47 s on 16 vCPUs (AMD EPYC).", "Our DFT code, r²SCAN single point with band energies (24 atoms, 60 k-points, bands at 4 k-points): 12 s on 4 vCPUs (AMD EPYC).", "Our DFT code, r²SCAN DFPT Γ-point phonons, permittivity and Born charges with their ground state (24 atoms, 32 k-points, further k-points of its own for the field's response): 2.1 min on 4 vCPUs (Intel Xeon 6975P-C).", "pydefect, finite-size charge corrections, 30 runs: 2 to 4 s each on 4 vCPUs, summing to 72 s.", "Its runs, timed or not, include those on the perfect crystal, and the semilocal search for the defect's structures."]}}